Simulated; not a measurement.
{"title": "On GaN(0001), with three Cl for every four top Ga atoms, one Ga atom takes 1 OCH₃ in exchange for the surface's halide", "sort": "ligand exchange", "process": "A model of a step in thermal atomic layer etching. Materials and reagents are varied systematically, so this pair needn't be a known or workable etch.", "surface": "GaN(0001), with three Cl for every four top Ga atoms. The reacting atom is one of the top Ga atoms, chosen for its bonds to Cl. It starts with 3 N and 2 Cl as neighbours, of which no Cl is terminal.", "notation": "Each energy is that of its equation's right side less the left, so it's negative where energy is released. What isn't in square brackets is a gas.", "series": [{"series": "On chlorides, heavier halides and chlorinated surfaces, a metal atom takes 1 OCH₃ in exchange for the surface's halide", "what_changes": "the surface", "here": "GaN(0001), with three Cl for every four top Ga atoms"}, {"series": "On GaN(0001), with three Cl for every four top Ga atoms, one Ga atom takes 1 of an anionic ligand in exchange for the surface's halide", "what_changes": "the ligand", "here": "OCH₃"}, {"series": "On GaN(0001), with three Cl for every four top Ga atoms, one Ga atom takes one OCH₃ after another", "what_changes": "their number", "here": 1}], "method": {"slab": "The slab was cut from the bulk crystal, with 4 bilayers, and H on three in four of the back's N atoms, which fills its bands. The lowest 2 bilayers and those H are held. For this record DFT relaxed all but the 57 held atoms of the slab's 114 (Ga₄₈N₄₈H₉Cl₉), in a periodic cell of 11.01 by 11.01 Å at 120° (1.05 nm²) that is 32.5 Å high.", "dft": "Plane-wave PAW DFT in our DFT code, with a cutoff of 570 eV (around which the plane waves fade out), a 2×2 mesh of k-points shifted from Γ by 0.5 and 0.5 of a step, Gaussian smearing of 0.02 eV and a dipole correction. Each gas is one molecule in a box, at the same cutoff. Structures were converged on r²SCAN+rVV10's own forces, to 0.03 eV/Å unless a doubt says otherwise, by our optimiser, in which a learned potential only chooses the next point. Each energy is then a single point with a search for lower electronic states, magnetic ones included. The values in HSE06-D3(BJ), rev-vdW-DF2, RPBE and ωB97M-V are such single points on r²SCAN+rVV10's structures, and not those methods' own minima or saddles. RPBE has no dispersion term, so can put a state that dispersion binds, as it does a large adsorbed molecule, far too high.", "search": "Each changed surface was searched with the potential PET-MAD-S 1.6, learned from r²SCAN without spin, with D3(BJ) added, in 144 relaxations from random starts, short hot dynamics, ligands placed anew and hops of anions. Only forms in which every ligand is whole and bonded to the reacting atom, and no other metal atom has moved by over 1.6 Å, were counted. Molecules' shapes and spins were searched with the learned potential OrbMol-v2. DFT relaxed the lowest one or few of each, and its own lowest is given. A lower form may exist."}, "known_errors": ["This sort missed our check against the temperatures at which chlorosilanes and TiCl₄ begin to etch fluoride powders, which tests only an order. Over 17 cases, the energy of an atom's whole removal from one flat face in r²SCAN+rVV10 put 28 of 38 like pairs (74%) in the measured order, where the mark was 75% and chance gives 50%. Those cases rest on seven slabs, and no other ligand or sort of surface was tested.", "A search with twice the effort and another seed led DFT to a form of one of the changed surfaces over 0.1 eV lower in 11 of 46 repeated cases (by up to 1.33 eV). Those repeats were made without any deeper search. On halides, slabs with 1.5 to 2.1 times the atoms changed 12 cases' energies by 0.076 eV on average (2.1% of their mean size), and by at most 0.22. VASP, on the same structures and where it found the same total moments, changed 26 cases' energies by 0.035 eV on average (1.3% of their mean size), and by at most 0.18. A finer k-mesh changed 24 cases' energies by 0.007 eV on average (0.2% of their mean size), and by at most 0.08.", "With two or more ligands on the atom, one search alone can miss a far lower form. ", "Molecules and crystals passed our check of the changes between like cases, against measured or tabulated enthalpies, which include the vibrations that these energies lack. r²SCAN+rVV10's mean errors, with their shares of the enthalpies' mean size, were 0.17 eV (5%) for 19 sublimations of halides, 0.10 eV (9%) for 13 gaseous dimers and adducts, 0.31 eV (33%) for 9 gas reactions that each exchange two to four F for Cl (half of it from InF₃ alone) and 0.33 eV (35%) for 4 reactions that form gaseous acetylacetonates. In the first two groups its values mostly lie above the enthalpies. On r²SCAN+rVV10's structures the four shares were 4, 8, 50 and 52% in HSE06-D3(BJ); 11, 10, 39 and 46% in rev-vdW-DF2; 43, 42, 41 and 53% in RPBE; 4, 5, 35 and 24% in ωB97M-V.", "Energies are electronic ones, extrapolated to no smearing, with no zero-point, thermal or entropy terms and no spin–orbit coupling. They hold for this slab and coverage, and the slab's size wasn't varied for this case.", "These are differences between minima. No barrier was calculated, nor any decomposition of the ligands, and each gas is the one written molecule, though some would condense or form larger ones."], "doubts": ["The slab is undoped, so the field of the crystal's spontaneous polarisation isn't screened by carriers."], "values": [{"quantity": "energy to take up the last ligand from its acid", "definition": "[the starting surface] + CH₃OH → [the surface with 1 OCH₃ on its Ga atom and 1 Cl fewer] + HCl", "eV": {"r²SCAN+rVV10": 0.02, "HSE06-D3(BJ)": 0.17, "rev-vdW-DF2": 0.03, "RPBE": 0.25, "ωB97M-V": 0.03}, "agreement": "The 4 methods with dispersion agree on the sign, and span 0.15 eV."}], "notes": ["With 1 OCH₃, 3 of the surface's own Cl have gone to new sites, and that state's energy includes this, on which the methods can differ much."], "states": {"about": "All of these are r²SCAN+rVV10's, unless a key names another method. An atom's number is its place in the cell, and a bonded neighbour is any atom within about 1.3 times the sum of the covalent radii. A slab's gap and edges are those of the whole thin slab at its k-points, surface states and underside included, so they aren't the material's own. Those points omit Γ, so they can overstate even the slab's gap, and serve only to compare states. The dipole is the whole cell's, and is positive where its positive end is on top. Numbers differ from state to state. Positions are those of the reacting atom, its ligands and their bonded neighbours, or of the atoms around a vacancy, with the vacuum along +z.", "each": [{"state": "the starting surface", "formula": "Ga₄₈N₄₈H₉Cl₉", "bonded_neighbours_Å": {"Ga90": "N74 1.95, N78 1.97, N81 1.98, Cl111 2.58, Cl107 2.64"}, "bonds_that_tie_it_to_the_surface_Å": {"Ga90": [1.95, 1.97, 1.98, 2.58, 2.64]}, "bader_charges_e": {"Ga90": 1.68}, "gap_eV": {"r²SCAN+rVV10": 3.03, "HSE06-D3(BJ)": 3.75}, "band_edges_from_the_vacuum_eV": {"r²SCAN+rVV10": {"highest_filled": -7.92, "lowest_empty": -4.89}, "HSE06-D3(BJ)": {"highest_filled": -8.5, "lowest_empty": -4.75}}, "dipole_e_Å": -2.03, "positions_Å": "N74 3.71 -0.10 14.73; N78 3.63 3.10 14.79; N81 6.39 1.68 14.70; Ga90 4.57 1.50 15.44; Cl107 2.76 0.96 17.29; Cl111 6.00 0.35 17.26"}, {"state": "the surface with 1 OCH₃ on its Ga atom and 1 Cl fewer", "formula": "Ga₄₈CH₁₂N₄₈OCl₈", "other_starts_relaxed_by_dft_lie_higher_by_eV": [0.0, 0.0, 0.0], "bonded_neighbours_Å": {"Ga90": "N78 1.94, N81 1.97, N74 1.98, O114 1.98"}, "bonds_that_tie_it_to_the_surface_Å": {"Ga90": [1.94, 1.97, 1.98]}, "ligands'_bonds_to_metal_atoms_Å": ["OCH₃: O114–Ga90 1.98, O114–Ga94 2.08"], "rise_from_its_starting_place_Å": -0.03, "bader_charges_e": {"Ga90": 1.74, "O114": -1.23, "sum over the ligands": -0.63}, "gap_eV": {"r²SCAN+rVV10": 3.03, "HSE06-D3(BJ)": 3.75}, "band_edges_from_the_vacuum_eV": {"r²SCAN+rVV10": {"highest_filled": -7.54, "lowest_empty": -4.52}, "HSE06-D3(BJ)": {"highest_filled": -8.12, "lowest_empty": -4.37}}, "dipole_e_Å": -1.81, "positions_Å": "N74 3.63 0.08 14.79; N78 3.67 3.19 14.68; N81 6.46 1.46 14.70; Ga90 4.63 1.67 15.41; Ga94 7.24 3.07 15.49; O114 5.61 2.76 16.74; C115 5.64 2.63 18.18; H116 6.29 3.41 18.58; H117 6.02 1.65 18.46; H118 4.64 2.77 18.57"}, {"state": "CH₃OH", "formula": "CH₄O", "bonded_neighbours_Å": {"H1": "O2 0.96"}, "bader_charges_e": {"H1": 0.56, "O2": -1.11}}, {"state": "HCl", "formula": "HCl", "bonded_neighbours_Å": {"H1": "Cl2 1.28"}, "bader_charges_e": {"H1": 0.29, "Cl2": -0.29}}]}, "run_times": ["r²SCAN+rVV10 relaxation in our DFT code, with the learned potential PET-MAD choosing the steps, 5 runs (114 to 118 atoms): 104 to 712 s each on 16 vCPUs (AMD EPYC, Intel Xeon).", "r²SCAN+rVV10 single point in our DFT code, with a search for lower electronic states, 5 runs (114 to 118 atoms): 192 to 345 s each on 16 vCPUs (AMD EPYC, AMD EPYC 9755, Intel Xeon, Intel Xeon 6975P-C).", "search for low forms with the learned potential PET-MAD and D3(BJ), 2 runs (114 to 118 atoms): 1,153 to 3,644 s each on 16 vCPUs (AMD EPYC).", "rev-vdW-DF2 single point in our DFT code, with a search for lower electronic states, 2 runs (114 to 118 atoms): 173 to 175 s each on 16 vCPUs (Intel Xeon, Intel Xeon 6975P-C).", "RPBE single point in our DFT code, with a search for lower electronic states, 2 runs (114 to 118 atoms): 128 to 160 s each on 16 vCPUs (AMD EPYC, Intel Xeon 6975P-C).", "HSE06-D3(BJ) single point in our DFT code, with a search for lower electronic states, 2 runs (114 to 118 atoms): 27 to 35 s each on one H100.", "ωB97M-V single point in our DFT code, with a search for lower electronic states, 2 runs (114 to 118 atoms): 77 to 78 s each on one H100.", "search for a molecule's low forms with the learned potential OrbMol-v2, 2 runs (2 to 6 atoms): 9 s each on 8 vCPUs (AMD EPYC, Intel Xeon).", "r²SCAN+rVV10 relaxation of a molecule in our DFT code, with the learned potential OrbMol-v2 choosing the steps, 2 runs (2 to 6 atoms): 13 to 14 s each on 16 vCPUs (AMD EPYC).", "r²SCAN+rVV10 single point of a molecule in our DFT code, with a search for lower electronic states, 2 runs (2 to 6 atoms): 37 to 38 s each on 8 vCPUs (AMD EPYC).", "rev-vdW-DF2 single point of a molecule in our DFT code, with a search for lower electronic states, 2 runs (2 to 6 atoms): 20 to 21 s each on 8 vCPUs (AMD EPYC).", "RPBE single point of a molecule in our DFT code, with a search for lower electronic states, 2 runs (2 to 6 atoms): 9 to 15 s each on 8 vCPUs (AMD EPYC).", "HSE06-D3(BJ) single point of a molecule in our DFT code, with a search for lower electronic states, 2 runs (2 to 6 atoms): 17 to 24 s each on 8 vCPUs (AMD EPYC).", "ωB97M-V single point of a molecule in our DFT code, with a search for lower electronic states, 2 runs (2 to 6 atoms): 60 to 80 s each on 8 vCPUs (AMD EPYC)."]}